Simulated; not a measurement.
{"series": "Guests making the same hops into vacancies of amorphous Ti₄₇N₃₃O₂₀, in which only the guest changes", "guest": "Ag", "host": "amorphous Ti₄₇N₃₃O₂₀", "what": "One Ag atom on a site of Ti, hopping into a vacancy of that site's element beside it. A real glass needn't diffuse by vacancies, which can close up, above all when it's warm.", "method": "Plane-wave PAW DFT in our DFT code, in neutral cells at the host's own lattice, with a Gaussian smearing of 0.1 eV and no vibrational terms. r²SCAN relaxed the atoms to about 0.025 eV/Å, and ran climbing-image elastic bands to 0.06, at the one k-point (¼, ¼, ¼) and without the program's default test that a top has only one unstable direction. Its energies are single points with a search for lower electronic states, on a shifted 2×2×2 mesh, with a smooth cutoff centred on 540 eV, and are extrapolated to no smearing. PBEsol and RPBE have the same structures, scaled to the host's volume in that functional, with no relaxation or search of their own, so a very low barrier can come out negative. They start from r²SCAN's state, or for a foreign guest from V to Ni afresh, with a moment on it.", "search": "The learned potential PET-MAD-S 1.6 tried 24 random vacancies, each with up to three of its nearest like atoms. 20 stayed open at both ends of a hop with a barrier, and each took its easiest such hop. r²SCAN ran 12 of them for the host's own atom, and these are among those that it confirmed. So they aren't a fair sample of all its sites, and probably favour that atom over a guest. A guest starts from that atom's band. The potential also relaxed three bowed paths for it, and r²SCAN ran the lowest that went another way, if that was about as low. Other neighbours' hops, and the vacancy's way back round the guest, weren't tried.", "definitions": "The substitution energy is that of exchanging a host atom for the guest, with both elements as reservoirs. It and the binding count from any lower state to which the host relaxed once its atom was put back (host_settled_by_eV). A vacancy's formation energy is against its own element too. The binding is positive where the guest makes the vacancy cheaper to form. The barrier is the path's top over its start. The activation over the host's own atom is the guest's barrier, less that atom's on the same hop and less the binding. An element's reference is its crystal, relaxed in each functional: face-centred cubic Ag; hexagonal close-packed Ti. A rate is (kT/h) exp(−barrier/kT), with that prefactor assumed, for a guest that is already at the start. It ignores the hop back, and so is no rate of diffusion. Neighbours lie within 0.45 Å of the sum of the two covalent radii. Charges and volumes are Bader's, and are null where the program warned of unstable basins at or beside the guest, and for Be, whose charges proved erratic. Moments are Hirshfeld's, and in a host that is otherwise no magnet a small one on the cell alone may be an artefact. atoms_near lists those within 3.6 Å of the guest, by their x, y and z from it in Å. band is at the one k-point, and gives each image's distance of the guest from its start in Å, and its energy in eV. Of the other bands, an unfinished one was usually stopped as too high, so its top is no saddle, and one to no well ends under 0.05 eV below its top. band's_warnings are the program's own codes. estimated_change_at_a_relaxed_volume_eV comes from the pressures and the bulk modulus, and isn't included in any value.", "lab_check": "This sort of host hasn't been checked. In metallic glasses, changes between guests in the main method's mean activation over the host's own atom missed those in measured activation energies of diffusion by 105% of their size.", "known_errors": "Sites differ, and one guest's barriers in one host scatter by a median 60% of their mean. A missed path leaves a barrier too high. Twice as many bowed paths from another seed moved 48 barriers by a mean of 0.000 eV (0.0% of their mean size). Going from the one k-point to the mesh moved 1309 barriers of voids and vacancies by a mean of 0.05 eV (5% of their mean size), and a 3×3×3 mesh then moved 16 voids' barriers by a mean of 0.02 eV (1% of their mean size). VASP's r²SCAN, on the same structures, differed from 23 barriers by a mean of 0.005 eV (0.5% of their mean size). The test of a top's order left 13 voids' barriers unchanged, 12 of them in metallic glasses. Three more, in trial cells of nitrides, gave no comparison, as the repeat found a lower start. No larger cell was tried.", "the_host": {"cells": "3 periodic cells with no surface, chosen from four or five for a low energy and no strong Bragg peak, though so small a cell can be partly ordered or demixed. Learned potentials quenched them from the melt (NEP89, under 1 GPa, at about 400 K/ps; PET-MAD-S 1.6 at about 700 K/ps), with springs to keep hot anions from pairing. The learned PET-MAD-S 1.6 annealed each briefly and kept whichever of 400 or more local disturbances, swaps of unlike atoms among them, lowered it, and r²SCAN relaxed it to about zero stress. Such a glass can still settle further, and a deposited film can be more porous, less pure or crystalline.", "atoms_in_a_cell": {"N": 40, "O": 24, "Ti": 56}, "in_r²SCAN_without_spin": {"density_g_cm3": 4.66, "one_cell's_rough_bulk_modulus_GPa": 180, "states_at_the_Fermi_level_per_eV_and_atom": 0.39, "mean_Bader_charges_e": {"N": -1.72, "O": -1.32, "Ti": 1.79}}}, "over_the_hops": {"on_Ti_sites": {"substitution_energy_eV": {"count": 4, "mean": {"r²SCAN": 4.67, "PBEsol": 4.79, "RPBE": 4.4}, "r²SCAN's_range": [4.12], "r²SCAN's_standard_error": 0.29, "methods'_agreement_beyond_0.05_eV": {"on_each_member's_sign": {"agree": 4, "disagree": 0}, "on_each_pair's_order": {"agree": 5, "disagree": 0, "too_close_to_tell": 1}}}, "activation_over_the_host's_own_atom_eV": {"count": 2, "mean": {"r²SCAN": -0.36, "PBEsol": -0.52, "RPBE": -0.39}, "r²SCAN's_range": [-0.59, -0.13], "r²SCAN's_standard_error": 0.23, "methods'_agreement_beyond_0.05_eV": {"on_each_member's_sign": {"agree": 2, "disagree": 0}, "on_each_pair's_order": {"agree": 1, "disagree": 0}}}}}, "hops": [{"hop": 1, "cell": 1, "between_sites_of": "Ti", "substitution_energy_eV": {"r²SCAN": 4.47, "PBEsol": 4.65, "RPBE": 4.19}, "activation_over_the_host's_own_atom_eV": {"r²SCAN": -0.59, "PBEsol": -0.79, "RPBE": -0.6}, "barrier_of_the_host's_own_atom_eV": {"r²SCAN": 1.15, "PBEsol": 1.36, "RPBE": 1.15}, "vacancy's_formation_energy_with_no_guest_eV": {"r²SCAN": 2.46, "PBEsol": 2.42, "RPBE": 1.74}, "in_r²SCAN": {"with_no_vacancy": {"distance_from_the_site_Å": 0.7, "neighbours": {"N": {"count": 1, "shortest_Å": 2.15, "mean_Å": 2.15}, "O": {"count": 2, "shortest_Å": 2.28, "mean_Å": 2.31}, "Ti": {"count": 10, "shortest_Å": 2.93, "mean_Å": 3.18}}, "charge_e": 0.52, "volume_Å³": 15.9, "moment_μB": 0.0, "cell's_moment_μB": 0.7}, "at_the_start": {"neighbours": {"N": {"count": 1, "shortest_Å": 2.19, "mean_Å": 2.19}, "O": {"count": 2, "shortest_Å": 2.26, "mean_Å": 2.3}, "Ti": {"count": 7, "shortest_Å": 2.9, "mean_Å": 3.04}}, "charge_e": 0.52, "volume_Å³": 16.0, "moment_μB": 0.0, "atoms_near": "N -2.13 -0.22 0.45; O 1.61 -1.57 0.19; O 0.26 2.00 -1.20; N 1.02 1.28 2.11; N -0.60 -2.40 -1.03; N 0.72 -0.70 -2.55; Ti 1.18 2.61 0.41; Ti -0.54 1.02 -2.72; O 2.60 1.40 0.04; Ti -1.62 -1.27 2.14; Ti -1.14 1.53 2.27; Ti 0.29 -2.87 0.79; Ti 1.40 -2.36 -1.74; Ti -2.41 -2.21 -0.30; N -0.67 3.06 0.99; O 0.16 -2.06 2.57; Ti -3.20 0.21 -1.43; Ti -1.43 3.13 -0.82"}, "at_the_top": {"neighbours": {"N": {"count": 2, "shortest_Å": 2.28, "mean_Å": 2.43}, "O": {"count": 2, "shortest_Å": 2.2, "mean_Å": 2.22}, "Ti": {"count": 5, "shortest_Å": 2.65, "mean_Å": 3.01}}, "charge_e": 0.54, "volume_Å³": 17.6, "moment_μB": 0.0, "cell's_moment_μB": 1.0, "atoms_near": "O -0.41 2.15 -0.22; O 0.98 -1.50 1.36; N 0.41 -1.30 -1.84; N -1.14 -2.30 0.10; O 1.95 1.48 0.94; Ti -1.29 1.43 -1.81; Ti 0.98 -2.57 -0.51; N -2.54 0.00 1.60; Ti -1.55 -1.76 -1.94; Ti 0.58 2.67 1.51; N 0.36 1.29 3.08; Ti -0.32 -2.85 1.92"}, "moving_most_across_the_top": "the guest", "at_the_end": {"neighbours": {"N": {"count": 1, "shortest_Å": 2.3, "mean_Å": 2.3}, "O": {"count": 4, "shortest_Å": 2.35, "mean_Å": 2.44}, "Ti": {"count": 7, "shortest_Å": 2.73, "mean_Å": 3.1}}, "charge_e": 0.31, "volume_Å³": 17.6, "moment_μB": 0.0}, "jump_Å": 3.35, "neighbours_left_behind": 7, "other_atoms_that_moved_over_1_Å": [], "band": [[0.0, 0.0], [0.3, 0.13], [0.6, 0.26], [1.2, 0.45], [1.8, 0.31], [2.5, 0.12], [3.2, -0.08], [3.4, -0.17]], "moved_with_spin": false, "rise_in_the_cell's_pressure_from_start_to_top_GPa": 0.43, "estimated_change_at_a_relaxed_volume_eV": {"barrier": -0.02}}}, {"hop": 2, "cell": 1, "between_sites_of": "Ti", "doubts": ["Some of these results are doubtful; see the notes after them."], "substitution_energy_eV": {"r²SCAN": 4.12, "PBEsol": 4.25, "RPBE": 3.94}, "activation_over_the_host's_own_atom_eV": {"r²SCAN": -0.13, "PBEsol": -0.25, "RPBE": -0.18}, "barrier_of_the_host's_own_atom_eV": {"r²SCAN": 0.71, "PBEsol": 0.8, "RPBE": 0.75}, "vacancy's_formation_energy_with_no_guest_eV": {"r²SCAN": 2.74, "PBEsol": 3.13, "RPBE": 2.19}, "in_r²SCAN": {"with_no_vacancy": {"distance_from_the_site_Å": 0.5, "neighbours": {"N": {"count": 4, "shortest_Å": 2.23, "mean_Å": 2.37}, "Ti": {"count": 10, "shortest_Å": 2.59, "mean_Å": 3.02}}, "charge_e": 0.38, "volume_Å³": 14.7, "moment_μB": 0.0, "cell's_moment_μB": 0.7}, "at_the_start": {"neighbours": {"N": {"count": 5, "shortest_Å": 2.2, "mean_Å": 2.38}, "Ti": {"count": 9, "shortest_Å": 2.75, "mean_Å": 3.05}}, "charge_e": 0.47, "volume_Å³": 15.1, "moment_μB": 0.0, "cell's_moment_μB": 0.6, "atoms_near": "N -0.05 -2.04 -0.82; N 1.99 0.12 -1.16; N -0.14 2.31 0.23; N -1.97 0.07 -1.60; N -1.62 0.02 1.98; N 1.95 0.21 1.88; Ti -1.45 1.95 -1.28; Ti -2.05 -1.66 -0.77; Ti 1.51 2.00 -1.22; Ti 0.21 -0.01 2.79; Ti 2.00 -1.97 -0.91; N 0.25 -2.07 2.29; Ti -1.56 2.00 1.87; Ti 3.28 0.19 0.28; O -0.14 2.32 -2.56; Ti -0.06 -3.41 0.65; Ti 1.48 2.63 1.72; Ti 2.17 -2.05 1.89; Ti -1.80 -1.86 2.45; O -3.14 1.72 0.20"}, "at_the_top": {"neighbours": {"N": {"count": 4, "shortest_Å": 2.2, "mean_Å": 2.31}, "Ti": {"count": 8, "shortest_Å": 2.73, "mean_Å": 3.01}}, "charge_e": 0.49, "volume_Å³": 15.3, "moment_μB": 0.0, "atoms_near": "N -0.11 -2.07 -0.74; N 1.96 0.11 -1.03; N -0.27 2.24 0.36; N -2.03 0.03 -1.52; N -1.69 -0.04 2.06; Ti -1.56 1.90 -1.19; N 1.88 0.18 1.98; Ti -2.10 -1.70 -0.69; Ti 0.14 -0.07 2.87; Ti 1.93 -1.98 -0.85; Ti 1.38 2.38 -1.02; N 0.20 -2.12 2.36; Ti -1.62 1.95 1.96; Ti 3.19 0.17 0.33; Ti 1.43 2.52 1.85; O -0.25 2.40 -2.45; Ti -0.13 -3.47 0.72; Ti 2.11 -2.10 1.95"}, "moving_most_across_the_top": "Ti, 2.9 Å from the guest", "at_the_end": {"neighbours": {"N": {"count": 2, "shortest_Å": 2.08, "mean_Å": 2.24}, "O": {"count": 1, "shortest_Å": 2.23, "mean_Å": 2.23}, "Ti": {"count": 9, "shortest_Å": 2.93, "mean_Å": 3.24}}, "charge_e": 0.52, "volume_Å³": 17.8, "moment_μB": 0.0}, "jump_Å": 2.98, "neighbours_left_behind": 10, "other_atoms_that_moved_over_1_Å": [], "band": [[0.0, 0.0], [0.1, 0.21], [0.4, -0.03], [0.9, -0.19], [1.6, -0.24], [2.3, -0.45], [2.5, -0.57], [2.6, -0.59], [3.0, -0.68]], "other_bands'_tops_eV": ["0.21"], "moved_with_spin": false, "rise_in_the_cell's_pressure_from_start_to_top_GPa": -0.1, "estimated_change_at_a_relaxed_volume_eV": {"barrier": 0.0}}, "notes_on_the_results": {"doubts": ["At the end, the guest lies over 1 Å from its place in the hop of the host's own atom."]}}, {"hop": 3, "cell": 2, "between_sites_of": "Ti", "no_barrier": "From both sites the guest relaxed to within 1 Å of one place, so it makes no hop between them.", "no_binding": "The guest's places with and without the vacancy are 1.2 Å apart, so the difference between two sites might count as binding.", "doubts": ["At the start, the guest lies over 1 Å from its place in the hop of the host's own atom."], "substitution_energy_eV": {"r²SCAN": 4.63, "PBEsol": 4.67, "RPBE": 4.3}, "barrier_of_the_host's_own_atom_eV": {"r²SCAN": 0.88, "PBEsol": 0.92, "RPBE": 0.84}, "vacancy's_formation_energy_with_no_guest_eV": {"r²SCAN": 2.26, "PBEsol": 2.71, "RPBE": 1.71}, "in_r²SCAN": {"with_no_vacancy": {"distance_from_the_site_Å": 0.8, "neighbours": {"N": {"count": 3, "shortest_Å": 2.16, "mean_Å": 2.22}, "Ti": {"count": 9, "shortest_Å": 2.55, "mean_Å": 2.95}}, "charge_e": 0.12, "volume_Å³": 16.2, "moment_μB": 0.0}, "at_the_start": {"neighbours": {"N": {"count": 4, "shortest_Å": 2.17, "mean_Å": 2.32}, "Ti": {"count": 8, "shortest_Å": 2.69, "mean_Å": 2.99}}, "charge_e": 0.09, "volume_Å³": 18.0, "moment_μB": 0.0, "cell's_moment_μB": 0.3, "atoms_near": "N 0.41 0.33 -2.10; N -1.00 -1.68 1.20; N 1.46 -1.71 -0.70; N 1.06 0.98 2.01; Ti -0.51 2.35 -1.21; Ti -2.41 -0.38 1.34; Ti -0.72 2.10 1.76; Ti 0.21 -0.66 2.76; Ti 0.73 -2.64 0.79; O 1.46 2.56 -0.99; N -3.16 -0.25 -0.38; Ti 1.92 2.44 0.95; Ti 1.24 -1.48 -2.62; O -1.82 2.86 0.27; Ti 2.07 1.28 -2.41; O -1.58 -2.81 -1.49; Ti -1.02 0.46 -3.39"}}}, {"hop": 4, "cell": 3, "between_sites_of": "Ti", "no_barrier": "From both sites the guest relaxed to within 1 Å of one place, so it makes no hop between them.", "no_binding": "The guest's places with and without the vacancy are 1.5 Å apart, so the difference between two sites might count as binding.", "doubts": ["At the start, the guest lies over 1 Å from its place in the hop of the host's own atom."], "substitution_energy_eV": {"PBEsol": 5.59, "RPBE": 5.2}, "barrier_of_the_host's_own_atom_eV": {"r²SCAN": 0.94, "PBEsol": 1.1, "RPBE": 1.04}, "vacancy's_formation_energy_with_no_guest_eV": {"r²SCAN": 1.98, "PBEsol": 2.32, "RPBE": 1.37}, "in_r²SCAN": {"with_no_vacancy": {"distance_from_the_site_Å": 0.3, "neighbours": {"N": {"count": 4, "shortest_Å": 2.13, "mean_Å": 2.32}, "Ti": {"count": 11, "shortest_Å": 2.61, "mean_Å": 2.98}}, "charge_e": 0.2, "volume_Å³": 14.6, "moment_μB": 0.0, "cell's_moment_μB": 0.7}, "at_the_start": {"neighbours": {"N": {"count": 3, "shortest_Å": 2.09, "mean_Å": 2.21}, "Ti": {"count": 7, "shortest_Å": 2.7, "mean_Å": 3.04}}, "charge_e": 0.49, "volume_Å³": 17.0, "moment_μB": 0.0, "cell's_moment_μB": 0.2, "atoms_near": "N -2.07 0.18 -0.18; N 2.04 0.28 0.46; N 0.17 -1.63 1.80; Ti -1.69 1.95 -0.79; N 0.07 2.70 0.06; Ti 1.96 -1.57 0.99; O -1.14 -2.33 -1.26; Ti -2.30 -1.79 0.25; O -0.88 1.29 -2.47; Ti 1.85 2.25 0.62; O 1.43 -1.35 -2.28; Ti 2.87 0.11 -1.39; Ti -0.68 2.55 2.03; N 1.21 1.86 2.50; N -1.30 0.88 3.00; Ti -2.91 0.71 1.75"}}}], "run_times": ["r²SCAN relaxations and elastic bands in our DFT code, for a hop into a vacancy, 4 runs (119 atoms): 23 to 35 s each on one H200.", "searches for lower electronic states, and single points in r²SCAN, PBEsol and RPBE, in our DFT code, 7 runs (119 to 120 atoms): 40 to 218 s each on one H200.", "a search for paths on the learned potential PET-MAD-S 1.6, 4 runs (119 atoms): 103 to 943 s each on 4 vCPUs (AMD EPYC).", "r²SCAN relaxations and elastic bands in our DFT code, for a hop into a vacancy, 2 runs (119 atoms): 34 to 46 s each on one H100.", "searches for lower electronic states, and single points in r²SCAN, PBEsol and RPBE, in our DFT code, 8 runs (119 to 120 atoms): 43 to 153 s each on one H100.", "r²SCAN relaxations in our DFT code, of a guest on the host's site, 4 runs (120 atoms): 182 to 333 s each on 8 vCPUs (AMD EPYC).", "r²SCAN relaxations and elastic bands in our DFT code, for a hop into a vacancy, 2 runs (119 atoms): 106 to 114 s each on 16 vCPUs (AMD EPYC).", "searches for lower electronic states, and single points in r²SCAN, PBEsol and RPBE, in our DFT code (119 atoms): 1,178 s on 16 vCPUs (AMD EPYC).", "r²SCAN relaxation of an element's crystal in our DFT code, 2 runs (1 to 2 atoms): 15 s each on 8 vCPUs (AMD EPYC).", "PBEsol relaxation of an element's crystal in our DFT code, 2 runs (1 to 2 atoms): 12 to 15 s each on 8 vCPUs (AMD EPYC).", "RPBE relaxation of an element's crystal in our DFT code, 2 runs (1 to 2 atoms): 12 to 14 s each on 8 vCPUs (AMD EPYC)."]}